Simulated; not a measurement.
{"formula": "ScAlF6", "space_group": "R-3", "property": "band gap", "method": {"name": "HSE06, without phonons or spin–orbit coupling, but for the values that name the coupling", "program": "dft"}, "values": {"band_gap_eV": 9.41, "gap_type": "direct", "valence_top_at": "Γ", "conduction_bottom_at": "Γ", "least_direct_gap_eV": 9.41, "band_gap_with_spin_orbit_eV": 9.39}, "structure": {"cell": {"a": 5.223, "c": 13.234}, "sites": [["Sc", "3a", 0, 0, 0], ["Al", "3b", 0, 0, 0.5], ["F", "18f", 0.0817, 0.3138, 0.5787]], "relaxed_in": "r²SCAN", "starting_structure": "a calculated one from the Open Quantum Materials Database"}, "ground_state": {"method": "r²SCAN", "program": "dft", "energy_above_hull_meV_per_atom": 0, "band_gap_eV": 7.52, "magnetic_order": "none"}, "notes_on_the_results": {"notes": ["The gap with spin–orbit coupling is HSE06's, less the 0.02 eV that the coupling takes from the gap in r²SCAN on this structure."], "on_the_method": {"known_error": "In our tests on 19 halides to which it gave over 6 eV, HSE06 was 2 eV narrower than the measured gap on average."}}, "run_times": {"this_property": ["HSE06 single point (8 atoms, 4×4×4 k-mesh): 7 s on 16 vCPUs (AMD EPYC).", "r²SCAN+SOC single point with band energies (8 atoms, 98 k-points, with a search for the band edges over many further k-points): 6 s on 16 vCPUs (AMD EPYC).", "Together these used 3.5 vCPU-minutes.", "Of these, the runs added for a study of the band edges with spin–orbit coupling (methods run: r²SCAN+SOC) used 96 vCPU-seconds.", "A calculation may also rest on runs that weren't added for it."]}}